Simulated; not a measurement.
{"formula": "NaGaTeSe", "space_group": "Cc", "property": "effective masses", "method": {"name": "r²SCAN+rVV10 without spin–orbit coupling or phonons, as the bare bands' conductivity masses, averaged over each edge's carriers at 300 K", "program": "The DFT code and BoltzTraP2 26.3.1", "known_error": "In our tests against HSE06 with spin–orbit coupling, r²SCAN's mean masses were 8% off for the electrons of 12 semiconductors and 13% off for the holes of nine, which were mostly too light."}, "notes": ["A carrier's mass is the harmonic mean over directions.", "The distance to the next band is the least at one k-point, among the states within 0.1 eV of the edge.", "Spin–orbit coupling on its heavy atoms can change the masses markedly.", "The remaining notes are on the crystal's structure and ground state.", "The gap in r²SCAN+rVV10 is typically 20 to 30% too narrow, by our tests.", "With spin–orbit coupling a gap in r²SCAN+rVV10 is usually too narrow, so it needn't be nearer the real one than the gap without."], "caution": "The crystal's structure or ground state is in some doubt; see the notes after the results.", "structure": {"cell": {"a": 9.35, "b": 10.213, "c": 6.483, "beta": 132.14}, "sites": [["Na", "4a", 0, 0.1348, 0], ["Ga", "4a", -0.006, 0.3849, 0.4156], ["Te", "4a", 0.1307, 0.1542, 0.6523], ["Se", "4a", 0.0866, 0.4079, 0.1504]], "relaxed_in": "r²SCAN+rVV10", "starting_structure": "a calculated one from the Open Quantum Materials Database"}, "values": {"electron_mass_mₑ": 0.25, "electron_masses_by_direction_mₑ": {"along b": 0.22, "at 20° from c": 0.24, "at 20° from the normal to the bc plane": 0.29}, "electron_density_of_states_mass_mₑ": 0.24, "effective_density_of_conduction_states_at_300_K_per_cm3": 2.9e+18, "conduction_bottom_at": "Γ", "distance_to_the_next_conduction_band_eV": 0.73, "hole_mass_mₑ": 0.62, "hole_masses_by_direction_mₑ": {"normal to the ab plane": 0.36, "along b": 0.82, "along a": 1.2}, "hole_density_of_states_mass_mₑ": 0.65, "effective_density_of_valence_states_at_300_K_per_cm3": 1.3e+19, "valence_top_at": "Γ", "distance_to_the_next_valence_band_eV": 0.37}, "ground_state": {"method": "r²SCAN+rVV10", "program": "dft", "energy_above_hull_meV_per_atom": 16, "magnetic_order": "none"}, "notes_on_the_results": {"notes": ["The remaining notes are on the crystal's structure and ground state.", "The crystal's relaxation moved far from the starting structure."]}, "run_times": {"this_property": ["r²SCAN+rVV10 single point with band energies, 5 runs (8 atoms, 48 k-points): from 13 s (bands at 76 k-points) to 36 s (bands at 320 k-points) on 16 vCPUs (Intel Xeon), summing to 2.1 min.", "BoltzTraP2, band interpolation and Boltzmann transport (8 atoms, 4 bands, 593 irreducible k-points): 6 s on 4 vCPUs (AMD EPYC).", "Together these used 35 vCPU-minutes."]}}